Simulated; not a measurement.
{"material": "amorphous In₂O₃", "defect": "Pt in place of In", "method": "These results are calculated by density functional theory, in the hybrid HSE06 unless a key names another functional. The film is modelled by 6 periodic cells, with no surface, which were chosen from 8 for a low energy and a wide gap. First the learned potential PET-MAD-S 1.6 quenched them from the melt at about 60 K/ps, with springs to keep hot anions from pairing. r²SCAN then aged each by keeping whichever of over 100 local disturbances lowered it, and r²SCAN+rVV10 relaxed it to zero stress. Plain r²SCAN then relaxed its atoms once more. Each site is a random In atom of a cell. The film only relaxes about the defect, and isn't melted or annealed with it, so an impurity that was there during growth may be bonded otherwise. Our plane-wave PAW DFT code relaxed each charge at fixed volume and spin, first in r²SCAN (500 eV) from distorted starts and from the neighbouring charges' structures, and then in HSE06 (450 eV) from the best of those, at the k-point (¼, ¼, ¼), with Γ too for the band edges. Spin–orbit coupling and zero-point motion are left out. Charged cells have Kumagai and Oba's correction, and vertical levels that of Gake et al., both in our own code, with the film's dielectric constants from perturbation theory in r²SCAN, at Γ in one to three of its cells.", "known_error": "In our tests, mostly on vacancies, H and main-group guests in oxides and nitrides, a site's thermodynamic level in HSE06 moved by 0.05 eV in VASP at the same structures (root mean square), by 0.2 in a cell four times as large, and by 0.2 with 60% more starts, which moved a mean of six sites by 0.1. Most hardly moved, and a few by 1 eV or more. Those starts moved HSE06's vertical levels by 0.4 eV, and formation energies in both HSE06 and r²SCAN by 0.2, apart from two sites in Si₃N₄. Where we compared them, HSE06's gaps of such cells lay from about 1.5 eV under measured ones (SiO₂ and AlN) to about 1 over (Nb₂O₅), so whether a level near an edge is in a real film's gap isn't settled.", "check_against_measurements": "In HSE06, eleven vertical levels in amorphous oxides were 0.9 eV from measured absorption, photoemission and detrapping energies (root mean square), which misses our bar of 0.6, though an absorption also has the attraction that these leave out. The error in a change was 1.2 eV, against 2.1 for predicting none. HSE06's thermodynamic levels in two silicate glasses failed against redox potentials in melts: under 80% of pairs were in order, and changes were worse than predicting none. A melt compensates each charge and these cells don't, and the errors follow the defect's charge, by about 1 eV for each unit.", "definitions": "A level is the Fermi level at which two relaxed charges are equal in energy, whatever barrier lies between them. A vertical level keeps the atoms of its first charge, and has no attraction between electron and hole. Each method's edges are its own highest filled and lowest empty levels of the same cell with nothing added. They can be tail states, and they and the film's own traps can lie on the miscoordinated atoms that a fast quench leaves. U is the level at which a charge gains an electron less that at which it loses one. It is given only at sites where every carrier is on or beside the defect, and the spin on the Pt changes in both steps with no bond between anions made or broken, so its mean needn't be the difference of the mean levels. A carrier counts as spread if under about half of it lies in a sphere of 15 atoms' volume. So small a cell can't hold a shallow, hydrogen-like state. A state with no unpaired electron is spin-restricted. Each method has its own state of each charge, which is the lowest that it found, except that one with a spread carrier has to be 0.7 eV lower to count, and one with a carrier trapped elsewhere 0.5 eV. Charges that weren't tried can be lower, as the film itself can trap further carriers. A bond is any contact within 0.45 Å of the covalent radii's sum that no third atom bridges at over 80°. Formation energies have the Fermi level at the method's own valence edge, and exchange atoms with fcc Pt and tetragonal In. They leave out what the glass itself gained, where undoing the defect shows a gain. If the Pt held all the change, its formal valence would be the charge plus 3. An atom's spin or share is that in its Voronoi cell.", "charges_tried": ["+1", "0", "−1", "−2", "−3"], "site": "2 of 6", "place_angstrom": [6.62, 7.95, 6.31], "bonds_of_the_In_that_was_there_in_r2scan": "O at 2.04, O at 2.10, O at 2.17, O at 2.29, O at 2.31 Å", "the_host_cells_atoms_by_number_of_bonds_in_r2scan": {"In": {"5": 19, "6": 22, "7": 1}, "O": {"3": 18, "4": 45}}, "structure_before_relaxing_made_from_the_r2scan_host": {"lattice_angstrom": [[11.011, 0.068, -0.165], [0.068, 11.144, -0.133], [-0.165, -0.133, 11.095]], "positions_angstrom": {"In1": [7.03, -0.02, 6.07], "In2": [4.35, 1.04, 2.38], "In3": [1.5, 3.74, 6.11], "In4": [4.07, 0.59, 5.66], "In5": [9.76, 1.9, 5.85], "In6": [2.06, 3.99, 1.46], "In7": [8.96, 6.76, 9.19], "In8": [4.43, 3.68, 4.16], "In9": [1.28, 1.37, 3.25], "In10": [10.32, 9.56, 10.02], "In11": [4.22, 0.92, 9.65], "In12": [7.34, 2.62, 3.41], "In13": [8.69, 1.76, 9.04], "In14": [-0.02, 4.13, 9.11], "In15": [7.25, 8.34, 1.1], "In16": [4.7, 8.83, 3.57], "In17": [3.18, 4.11, 9.5], "In18": [10.09, 4.4, 3.82], "In19": [7.63, 0.73, 0.72], "In20": [4.25, 5.98, 6.35], "In21": [1.49, 9.85, 4.96], "In22": [9.9, 9.94, 6.85], "In23": [6.92, 6.03, 3.45], "In24": [5.56, 6.45, 9.33], "In25": [1.92, 6.56, 4.07], "In26": [0.68, 6.75, 7.15], "In27": [6.13, 3.58, 0.26], "In28": [1.81, 6.92, 10.54], "In29": [9.26, 10.92, 3.19], "In30": [5.74, 3.12, 7.5], "In31": [9.79, 3.22, 0.81], "In32": [9.64, 7.81, 4.27], "In33": [10.13, 6.5, 1.19], "In34": [7.06, 9.64, 9.37], "In35": [8.12, 4.97, 6.66], "In36": [1.24, 9.05, 1.87], "In37": [1.43, 0.95, 7.62], "In38": [1.14, 0.89, 10.77], "In39": [4.53, 5.98, 1.22], "In40": [3.15, 8.77, 7.74], "In41": [4.33, 9.76, 0.11], "O42": [5.11, 10.19, 2.05], "O43": [9.52, 5.24, 10.54], "O44": [8.65, 11.01, 9.92], "O45": [2.85, 0.16, 3.95], "O46": [2.54, 7.28, 6.13], "O47": [4.61, 4.86, 8.09], "O48": [2.59, 8.57, 3.64], "O49": [8.52, 7.2, 2.42], "O50": [8.08, 10.14, 1.71], "O51": [0.18, 7.49, 3.02], "O52": [2.35, 1.99, 9.32], "O53": [7.79, 3.33, 7.94], "O54": [5.53, 1.05, 7.16], "O55": [5.88, -0.08, 10.57], "O56": [8.72, 9.61, 4.87], "O57": [3.71, 6.19, 10.29], "O58": [3.35, 0.65, 0.51], "O59": [6.16, 1.99, 1.69], "O60": [5.39, 7.1, 4.83], "O61": [9.91, 8.45, 8.28], "O62": [7.83, 2.53, 10.87], "O63": [9.98, 5.62, 7.68], "O64": [8.27, 4.38, 2.69], "O65": [6.4, 5.63, 0.02], "O66": [8.12, 6.62, 5.2], "O67": [0.27, 2.66, 4.56], "O68": [1.69, 4.87, 7.91], "O69": [3.0, 2.7, 2.93], "O70": [0.55, 10.55, 0.57], "O71": [0.06, 2.7, 7.42], "O72": [5.48, 9.96, 5.2], "O73": [7.41, 9.51, 7.35], "O74": [1.59, 7.82, 8.71], "O75": [5.72, 7.46, 2.23], "O76": [2.99, 4.85, 5.04], "O77": [5.36, 1.8, 4.26], "O78": [8.74, 3.63, 5.21], "O79": [0.32, 10.54, 3.27], "O80": [2.81, 2.13, 6.41], "O81": [2.68, 5.85, 2.25], "O82": [4.92, 7.66, 7.63], "O83": [0.08, 0.13, 6.09], "O84": [0.31, 5.56, 5.18], "O85": [8.73, 0.65, 7.25], "O86": [5.87, 4.4, 5.75], "O87": [5.76, 8.32, 10.48], "O88": [10.94, 4.69, 1.92], "O89": [8.12, 1.07, 4.62], "O90": [10.43, 2.46, 10.0], "O91": [9.04, 1.66, 2.17], "O92": [0.21, 7.83, 0.25], "O93": [3.97, 3.93, 0.47], "O94": [3.68, 10.12, 9.2], "O95": [0.08, 8.41, 5.86], "O96": [0.82, 2.22, 1.38], "O97": [8.41, 8.28, 10.51], "O98": [1.36, 4.76, 10.62], "O99": [7.26, 6.47, 7.96], "O100": [0.39, 10.95, 8.88], "O101": [2.91, 8.42, 0.78], "O102": [5.14, 2.74, 9.5], "O103": [5.55, 4.65, 2.72], "O104": [2.72, 10.44, 6.56], "Pt105": [6.62, 7.95, 6.31]}}, "gap_in_hse06_ev": 2.09, "gap_in_r2scan_ev": 1.08, "levels": [{"charges": "+1/0", "above_valence_edge_in_hse06_ev": 2.24, "below_conduction_edge_in_hse06_ev": -0.15, "above_valence_edge_in_r2scan_ev": 1.57, "notes_on_hse06": ["Here it lies above the conduction edge, so charge 0 is at best metastable."]}, {"charges": "0/−1", "above_valence_edge_in_hse06_ev": 2.32, "below_conduction_edge_in_hse06_ev": -0.23, "above_valence_edge_in_r2scan_ev": 1.62, "notes_on_hse06": ["Here it lies above the conduction edge, so charge −1 is at best metastable."]}, {"charges": "−1/−2", "above_valence_edge_in_hse06_ev": 3.33, "below_conduction_edge_in_hse06_ev": -1.24, "above_valence_edge_in_r2scan_ev": 2.5, "notes_on_hse06": ["Here it lies above the conduction edge, so charge −2 is at best metastable."]}, {"charges": "−2/−3", "above_valence_edge_in_hse06_ev": 2.79, "below_conduction_edge_in_hse06_ev": -0.7, "above_valence_edge_in_r2scan_ev": 1.97, "notes_on_hse06": ["Here it lies above the conduction edge, so charge −3 is at best metastable."]}, {"charges": "−1/−3", "above_valence_edge_in_hse06_ev": 3.06, "below_conduction_edge_in_hse06_ev": -0.97, "above_valence_edge_in_r2scan_ev": 2.23, "notes_on_hse06": ["Here it lies above the conduction edge, so charge −3 is at best metastable."]}], "vertical_levels": [{"from_charge": "0", "to_charge": "+1", "above_valence_edge_in_hse06_ev": 0.53, "below_conduction_edge_in_hse06_ev": 1.56}, {"from_charge": "−1", "to_charge": "0", "above_valence_edge_in_hse06_ev": 1.01, "below_conduction_edge_in_hse06_ev": 1.08}, {"from_charge": "−2", "to_charge": "−1", "above_valence_edge_in_hse06_ev": 2.24, "below_conduction_edge_in_hse06_ev": -0.15, "notes_on_hse06": ["Here it lies within the conduction band."]}, {"from_charge": "−3", "to_charge": "−2", "above_valence_edge_in_hse06_ev": 1.48, "below_conduction_edge_in_hse06_ev": 0.61}], "u_by_charge_in_hse06_ev": {"0": 0.08, "−1": 1.01, "−2": -0.54}, "states_in_hse06": [{"charge": "+1", "unpaired_electrons": 0, "carriers": "on or beside the defect", "lowest_of_the_charges_tried_at_fermi_levels": "throughout the gap", "formation_energy_in_r2scan_ev": 2.56, "correction_included_in_hse06_ev": 0.15, "bonds_of_the_added_Pt": "O at 1.95, O at 2.01, O at 2.02, O at 2.03, O at 2.05, O at 2.13 Å", "unpaired_electrons_tried_in_either_method": [0, 2, 4], "starts": {"HSE06": 1, "r²SCAN": 12}, "largest_force_ev_per_angstrom": 0.013, "relaxed_positions_of_atoms_that_moved_over_0.15_angstrom": {"In1": [7.08, 0.08, 5.86], "In2": [4.49, 0.95, 2.44], "In5": [9.91, 1.69, 5.73], "In8": [4.65, 3.62, 4.15], "In9": [1.56, 1.42, 3.38], "In10": [10.2, 9.6, 10.1], "In11": [4.05, 0.94, 9.83], "In12": [7.55, 2.4, 3.39], "In19": [7.56, 0.82, 0.6], "In20": [4.4, 5.97, 6.27], "In21": [1.49, 9.67, 5.11], "In22": [9.66, 9.77, 6.83], "In23": [7.04, 5.95, 3.28], "In29": [9.74, 11.05, 2.46], "In31": [9.53, 3.52, 0.72], "In35": [8.11, 4.89, 6.49], "In37": [1.35, 0.87, 7.8], "In38": [1.02, 0.93, 10.98], "O45": [3.13, 0.15, 4.01], "O50": [8.11, 10.22, 1.58], "O52": [2.24, 2.0, 9.46], "O54": [5.63, 1.08, 7.04], "O56": [8.21, 8.94, 5.33], "O58": [3.27, 0.54, 0.65], "O60": [5.7, 7.08, 4.92], "O62": [7.69, 2.59, 10.71], "O64": [8.3, 4.24, 2.5], "O66": [8.62, 5.97, 4.73], "O69": [3.21, 2.69, 2.94], "O70": [0.14, 10.58, 0.89], "O72": [5.66, 9.72, 5.31], "O73": [7.31, 9.65, 7.47], "O76": [3.16, 4.76, 5.06], "O77": [5.65, 1.7, 4.3], "O78": [8.7, 3.3, 5.09], "O79": [0.59, 10.6, 3.43], "O80": [2.73, 2.02, 6.54], "O82": [5.01, 7.73, 7.51], "O83": [0.08, -0.12, 6.32], "O84": [0.48, 5.41, 5.19], "O89": [8.5, 0.64, 4.36], "O91": [9.06, 1.74, 1.91], "O95": [-0.03, 8.31, 5.83], "O96": [0.92, 2.23, 1.55], "O99": [7.32, 6.69, 7.59], "O100": [0.48, 10.94, 9.22], "Pt105": [6.57, 8.24, 6.34]}}, {"charge": "0", "unpaired_electrons": 1, "carriers": "on or beside the defect", "formation_energy_in_r2scan_ev": 4.12, "bonds_of_the_added_Pt": "O at 1.96, O at 2.04, O at 2.04, O at 2.08, O at 2.31 Å", "atoms_with_most_spin": [{"atom": "Pt105", "spin": 0.65}, {"atom": "O72", "spin": 0.19, "from_the_added_atom_angstrom": 2.3, "bonds": "In at 2.12, In at 2.13, In at 2.22, Pt at 2.31 Å"}], "unpaired_electrons_tried_in_either_method": [1, 3], "starts": {"HSE06": 1, "r²SCAN": 15}, "largest_force_ev_per_angstrom": 0.029, "relaxed_positions_of_atoms_that_moved_over_0.15_angstrom": {"In1": [7.07, 0.08, 5.87], "In5": [9.89, 1.69, 5.75], "In8": [4.63, 3.64, 4.16], "In9": [1.53, 1.43, 3.37], "In10": [10.21, 9.58, 10.12], "In11": [4.07, 0.93, 9.78], "In12": [7.53, 2.43, 3.41], "In19": [7.55, 0.81, 0.61], "In20": [4.43, 5.99, 6.27], "In21": [1.44, 9.64, 5.12], "In22": [9.62, 9.76, 6.86], "In29": [9.72, 11.06, 2.49], "In31": [9.56, 3.52, 0.75], "In37": [1.37, 0.83, 7.78], "In38": [1.03, 0.92, 10.97], "O43": [9.44, 5.31, 10.68], "O45": [3.09, 0.18, 3.93], "O54": [5.61, 1.11, 7.04], "O56": [8.2, 9.05, 5.25], "O58": [3.28, 0.56, 0.61], "O60": [5.66, 7.14, 4.86], "O62": [7.71, 2.58, 10.74], "O64": [8.3, 4.26, 2.56], "O66": [8.6, 6.0, 4.82], "O69": [3.17, 2.73, 2.94], "O70": [0.15, 10.58, 0.9], "O73": [7.33, 9.64, 7.46], "O76": [3.16, 4.78, 5.07], "O77": [5.63, 1.76, 4.28], "O78": [8.7, 3.33, 5.15], "O79": [0.55, 10.59, 3.45], "O80": [2.73, 1.97, 6.48], "O82": [5.04, 7.7, 7.5], "O83": [0.06, -0.14, 6.33], "O84": [0.49, 5.4, 5.22], "O89": [8.48, 0.68, 4.37], "O91": [9.05, 1.75, 1.92], "O95": [-0.06, 8.29, 5.87], "O96": [0.91, 2.23, 1.53], "O100": [0.49, 10.92, 9.22], "Pt105": [6.56, 8.29, 6.27]}}, {"charge": "−1", "unpaired_electrons": 0, "carriers": "on or beside the defect", "formation_energy_in_r2scan_ev": 5.74, "correction_included_in_hse06_ev": 0.05, "bonds_of_the_added_Pt": "O at 1.97, O at 2.04, O at 2.06, O at 2.13 Å", "other_minima": [{"uncorrected_energy_over_this_in_hse06_ev": 0.18, "unpaired_electrons": 0}, {"uncorrected_energy_over_this_in_hse06_ev": 0.57, "unpaired_electrons": 2}], "unpaired_electrons_tried_in_either_method": [0, 2], "starts": {"HSE06": 4, "r²SCAN": 18}, "largest_force_ev_per_angstrom": 0.023, "relaxed_positions_of_atoms_that_moved_over_0.15_angstrom": {"In1": [6.89, -0.05, 6.13], "In4": [3.96, 0.7, 5.63], "In12": [7.38, 2.48, 3.47], "In20": [4.48, 6.01, 6.27], "In22": [9.7, 9.78, 6.82], "In29": [9.26, 10.88, 3.01], "In40": [3.3, 8.76, 7.65], "O56": [8.34, 9.07, 5.14], "O60": [5.69, 7.15, 4.8], "O64": [8.29, 4.19, 2.54], "O66": [8.61, 6.0, 4.8], "O72": [5.3, 10.3, 4.98], "O74": [1.73, 7.81, 8.62], "O78": [8.6, 3.38, 5.15], "O80": [2.66, 2.09, 6.42], "O82": [5.15, 7.7, 7.47], "O83": [-0.03, -0.02, 6.19], "O84": [0.45, 5.47, 5.19], "O89": [8.14, 0.76, 4.59], "O99": [7.33, 6.11, 8.2], "O100": [0.43, 11.01, 9.04], "Pt105": [6.69, 8.23, 6.21]}}, {"charge": "−2", "unpaired_electrons": 1, "carriers": "on or beside the defect", "formation_energy_in_r2scan_ev": 8.24, "correction_included_in_hse06_ev": 0.28, "bonds_of_the_added_Pt": "O at 2.02, O at 2.04, O at 2.24 Å", "atoms_with_most_spin": [{"atom": "Pt105", "spin": 0.56}, {"atom": "O82", "spin": 0.12, "from_the_added_atom_angstrom": 2.2, "bonds": "In at 2.09, In at 2.17, In at 2.19, Pt at 2.24 Å"}], "other_minima": [{"uncorrected_energy_over_this_in_hse06_ev": 0.05, "unpaired_electrons": 1}, {"uncorrected_energy_over_this_in_hse06_ev": 0.55, "unpaired_electrons": 3, "carriers": "some away from the defect"}], "unpaired_electrons_tried_in_either_method": [1, 3], "starts": {"HSE06": 3, "r²SCAN": 22}, "largest_force_ev_per_angstrom": 0.011, "relaxed_positions_of_atoms_that_moved_over_0.15_angstrom": {"In4": [3.96, 0.71, 5.64], "In18": [9.97, 4.48, 3.89], "In20": [4.42, 6.0, 6.34], "In22": [9.74, 9.82, 6.73], "O49": [8.56, 7.16, 2.27], "O56": [8.75, 9.49, 4.77], "O64": [8.31, 4.18, 2.52], "O66": [8.59, 6.09, 4.76], "O72": [5.31, 10.3, 4.97], "O78": [8.61, 3.48, 5.16], "O80": [2.66, 2.11, 6.42], "O89": [8.05, 0.92, 4.64], "O99": [7.29, 6.12, 8.2], "O100": [0.43, 11.03, 9.01], "Pt105": [6.56, 8.1, 6.12]}}, {"charge": "−3", "unpaired_electrons": 0, "carriers": "on or beside the defect", "formation_energy_in_r2scan_ev": 10.2, "correction_included_in_hse06_ev": 0.88, "bonds_of_the_added_Pt": "O at 2.02, O at 2.03, In at 2.52, In at 2.67 Å", "other_minima": [{"uncorrected_energy_over_this_in_hse06_ev": 0.54, "unpaired_electrons": 0, "carriers": "some spread over the cell"}, {"uncorrected_energy_over_this_in_hse06_ev": 0.91, "unpaired_electrons": 2, "carriers": "some away from the defect"}], "unpaired_electrons_tried_in_either_method": [0, 2], "starts": {"HSE06": 3, "r²SCAN": 18}, "largest_force_ev_per_angstrom": 0.025, "relaxed_positions_of_atoms_that_moved_over_0.15_angstrom": {"In1": [7.08, -0.22, 6.07], "In10": [9.89, 9.46, 10.43], "In12": [7.44, 2.42, 3.41], "In18": [9.99, 4.52, 3.88], "In19": [7.55, 0.73, 0.54], "In20": [4.52, 6.1, 6.28], "In22": [10.16, 9.99, 7.23], "In23": [6.92, 6.19, 3.48], "In29": [9.24, 10.72, 2.88], "In32": [9.53, 7.97, 4.53], "In34": [6.9, 9.54, 9.27], "O43": [9.62, 5.23, 10.41], "O44": [8.52, 10.97, 9.7], "O49": [8.34, 6.77, 2.02], "O50": [8.45, 10.07, 1.05], "O51": [0.11, 7.49, 3.17], "O54": [5.63, 1.12, 7.07], "O56": [8.21, 9.05, 3.46], "O60": [5.67, 7.25, 4.9], "O61": [10.06, 8.46, 8.59], "O64": [8.47, 4.0, 2.47], "O66": [8.62, 6.09, 4.79], "O72": [5.42, 10.3, 4.93], "O73": [8.48, 9.12, 6.18], "O74": [1.7, 7.74, 8.65], "O76": [3.14, 4.9, 5.1], "O77": [5.41, 1.92, 4.19], "O78": [8.65, 3.41, 5.13], "O84": [0.49, 5.46, 5.22], "O89": [8.23, 0.76, 4.54], "O91": [8.99, 1.44, 2.03], "O92": [0.18, 7.79, 0.39], "O97": [8.22, 8.08, 10.41], "O99": [7.25, 6.12, 8.06], "Pt105": [6.73, 8.5, 6.98]}}]}